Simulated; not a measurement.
{"formula": "Co2Ge3Se3", "space_group": "R-3", "property": "Bader charges", "method": {"name": "r²SCAN, with Bader's analysis of the density", "program": "our DFT code", "known_error": "In our tests on over 100 crystals, our DFT code's and VASP's mean charges of an element differed by 0.01 e in the median, and by about 0.3 e at most, in perchlorates, where our DFT code's match a calculation with all the electrons."}, "notes": ["A Bader charge is not an oxidation state: in a salt it's usually smaller, and in an alloy it also counts how the atoms share the space.", "Our own script averages the atoms' charges, and gives any maximum of the density on a bond between two like atoms of a non-metal or metalloid to those atoms."], "structure": {"cell": {"a": 11.719, "c": 14.382}, "sites": [["Co", "6c", 0, 0, 0.2499], ["Co", "18f", 0.0009, 0.5001, 0.2517], ["Ge", "18f", 0.0039, 0.167, 0.8396], ["Ge", "18f", 0.0575, 0.7864, 0.4433], ["Se", "18f", 0.0186, 0.1803, 0.3344], ["Se", "18f", 0.0541, 0.601, 0.6006]], "relaxed_in": "r²SCAN", "starting_structure": "a measured one from the Crystallography Open Database"}, "values": {"mean_charges_e": {"Co": 0.08, "Ge": 0.49, "Se": -0.54}, "mean_basin_volumes_Å3": {"Co": 11.9, "Ge": 17.1, "Se": 22.4}}, "ground_state": {"method": "r²SCAN", "program": "our DFT code", "energy_above_hull_meV_per_atom": 0, "magnetic_order": "none"}, "notes_on_the_results": {"notes": ["The remaining notes are on the crystal's structure and ground state.", "An atom of Co has a shortest bond of 2.35 Å, against 2.10 in the starting structure.", "The crystal's relaxation began in space group R3 with 32 atoms in the primitive cell, and ended within 0.03 Å of the higher symmetry of space group R-3.", "At its size, the gap in r²SCAN is typically 20 to 40% too narrow, by our tests, and can be under half the real one."]}, "run_times": {"this_property": ["Our DFT code, r²SCAN single point with Bader charges (32 atoms, 81 k-points): 32 s on 16 vCPUs (AMD EPYC)."]}}